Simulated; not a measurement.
{"series": "Responses to fields and strains: Fluorite oxides with 1 uncompensated anion vacancy, in a cell of 32 formula units, as a (111) film at 0% strain", "what_changes": "the host", "about": "These values are gathered from the members' own records, and the series may have further members that aren't given here. A pair of members is compared in the methods that have both. The methods disagree on it if two put it in opposite orders, each by more than any stated margin, and it's otherwise too close to tell if one is within that margin. Signs are counted likewise. A percentage is null where the mean size is within the margin. Agreement between methods doesn't show that they're right.", "quantities": [{"quantity": "the polar phase's static permittivity normal to the film", "methods_and_checks": ["DFT, for one domain at 0 K, from structures that the learned potential PET-MAD proposed. Each functional has its own relaxations. Against measurements, the static permittivity of stress-free cells in r²SCAN+rVV10 had errors of −31 to +145% (8 values) in HfO2 and its alloys and −11 to +27% (6 values) in ZrO2 and its alloys."], "members": [{"member": "Hf0.5Zr0.5O2", "r²SCAN+rVV10": 23.2, "r²SCAN": 23.9, "PBEsol": 24.4, "LDA": 23.0}, {"member": "HfO2", "r²SCAN+rVV10": 21.1, "r²SCAN": 21.8, "PBEsol": 22.5, "LDA": 21.3}, {"member": "ZrO2", "r²SCAN+rVV10": 25.2, "r²SCAN": 25.9, "PBEsol": 26.5, "LDA": 24.7}], "agreement": {"margin": 0.2, "all methods": {"on_each_member's_sign": {"agree": 3, "disagree": 0}, "on_each_pair's_order": {"agree": 3, "disagree": 0}}, "r²SCAN against r²SCAN+rVV10": {"on_each_member's_sign": {"agree": 3, "disagree": 0}, "on_each_pair's_order": {"agree": 3, "disagree": 0}, "mean_difference": 0.7, "mean_absolute_difference_as_percent_of_the_mean_size": 3.0, "mean_absolute_difference_in_changes_between_members_as_percent_of_their_mean_size": 0.0}, "PBEsol against r²SCAN+rVV10": {"on_each_member's_sign": {"agree": 3, "disagree": 0}, "on_each_pair's_order": {"agree": 3, "disagree": 0}, "mean_difference": 1.3, "mean_absolute_difference_as_percent_of_the_mean_size": 5.6, "mean_absolute_difference_in_changes_between_members_as_percent_of_their_mean_size": 4.9}, "LDA against r²SCAN+rVV10": {"on_each_member's_sign": {"agree": 3, "disagree": 0}, "on_each_pair's_order": {"agree": 3, "disagree": 0}, "mean_difference": -0.167, "mean_absolute_difference_as_percent_of_the_mean_size": 1.3, "mean_absolute_difference_in_changes_between_members_as_percent_of_their_mean_size": 17.1}}}, {"quantity": "the polar phase's e33, in C/m²", "methods_and_checks": ["DFT, for one domain at 0 K, from structures that the learned potential PET-MAD proposed. Each functional has its own relaxations. Signs are for an axis along the polarisation, as counted from the fluorite structure. This quantity wasn't checked against measurements in HfO2 or ZrO2."], "members": [{"member": "Hf0.5Zr0.5O2", "r²SCAN+rVV10": -1.68, "r²SCAN": -1.51, "PBEsol": -1.6, "LDA": -1.79}, {"member": "HfO2", "r²SCAN+rVV10": -1.51, "r²SCAN": -1.37, "PBEsol": -1.44, "LDA": -1.59}, {"member": "ZrO2", "r²SCAN+rVV10": -1.84, "r²SCAN": -1.64, "PBEsol": -1.73, "LDA": -1.98}], "agreement": {"margin": 0.015, "all methods": {"on_each_member's_sign": {"agree": 3, "disagree": 0}, "on_each_pair's_order": {"agree": 3, "disagree": 0}}, "r²SCAN against r²SCAN+rVV10": {"on_each_member's_sign": {"agree": 3, "disagree": 0}, "on_each_pair's_order": {"agree": 3, "disagree": 0}, "mean_difference": 0.17, "mean_absolute_difference_as_percent_of_the_mean_size": 10.1, "mean_absolute_difference_in_changes_between_members_as_percent_of_their_mean_size": 18.2}, "PBEsol against r²SCAN+rVV10": {"on_each_member's_sign": {"agree": 3, "disagree": 0}, "on_each_pair's_order": {"agree": 3, "disagree": 0}, "mean_difference": 0.0867, "mean_absolute_difference_as_percent_of_the_mean_size": 5.2, "mean_absolute_difference_in_changes_between_members_as_percent_of_their_mean_size": 12.1}, "LDA against r²SCAN+rVV10": {"on_each_member's_sign": {"agree": 3, "disagree": 0}, "on_each_pair's_order": {"agree": 3, "disagree": 0}, "mean_difference": -0.11, "mean_absolute_difference_as_percent_of_the_mean_size": 6.6, "mean_absolute_difference_in_changes_between_members_as_percent_of_their_mean_size": 18.2}}}, {"quantity": "the polar phase's d33 with its plane clamped, in pm/V", "methods_and_checks": ["DFT, for one domain at 0 K, from structures that the learned potential PET-MAD proposed. Each functional has its own relaxations. Signs are for an axis along the polarisation, as counted from the fluorite structure. This quantity wasn't checked against measurements in HfO2 or ZrO2."], "members": [{"member": "Hf0.5Zr0.5O2", "r²SCAN+rVV10": -2.5, "r²SCAN": -2.67, "PBEsol": -2.31, "LDA": -2.06}, {"member": "HfO2", "r²SCAN+rVV10": -1.64, "r²SCAN": -1.77, "PBEsol": -1.6, "LDA": -1.36}, {"member": "ZrO2", "r²SCAN+rVV10": -2.26, "r²SCAN": -2.33, "PBEsol": -2.1, "LDA": -1.9}], "agreement": {"margin": 0.05, "all methods": {"on_each_member's_sign": {"agree": 3, "disagree": 0}, "on_each_pair's_order": {"agree": 3, "disagree": 0}}, "r²SCAN against r²SCAN+rVV10": {"on_each_member's_sign": {"agree": 3, "disagree": 0}, "on_each_pair's_order": {"agree": 3, "disagree": 0}, "mean_difference": -0.123, "mean_absolute_difference_as_percent_of_the_mean_size": 5.8, "mean_absolute_difference_in_changes_between_members_as_percent_of_their_mean_size": 11.6}, "PBEsol against r²SCAN+rVV10": {"on_each_member's_sign": {"agree": 3, "disagree": 0}, "on_each_pair's_order": {"agree": 3, "disagree": 0}, "mean_difference": 0.13, "mean_absolute_difference_as_percent_of_the_mean_size": 6.1, "mean_absolute_difference_in_changes_between_members_as_percent_of_their_mean_size": 17.4}, "LDA against r²SCAN+rVV10": {"on_each_member's_sign": {"agree": 3, "disagree": 0}, "on_each_pair's_order": {"agree": 3, "disagree": 0}, "mean_difference": 0.36, "mean_absolute_difference_as_percent_of_the_mean_size": 16.9, "mean_absolute_difference_in_changes_between_members_as_percent_of_their_mean_size": 18.6}}}, {"quantity": "the tetragonal phase's static permittivity normal to the film, with its fourfold axis at about 55° to the film's normal", "methods_and_checks": ["DFT, for one domain at 0 K, from structures that the learned potential PET-MAD proposed. Each functional has its own relaxations. Against measurements, the static permittivity of stress-free cells in r²SCAN+rVV10 had errors of −31 to +145% (8 values) in HfO2 and its alloys and −11 to +27% (6 values) in ZrO2 and its alloys."], "members": [{"member": "Hf0.5Zr0.5O2", "r²SCAN+rVV10": 66.1, "r²SCAN": 84.6, "PBEsol": 69.1, "LDA": 49.6}, {"member": "HfO2", "r²SCAN+rVV10": 91.5, "r²SCAN": 153.3, "PBEsol": 99.7, "LDA": 61.9}, {"member": "ZrO2", "r²SCAN+rVV10": 49.9, "r²SCAN": 57.4, "PBEsol": 53.0, "LDA": 41.3}], "agreement": {"margin": 0.6, "all methods": {"on_each_member's_sign": {"agree": 3, "disagree": 0}, "on_each_pair's_order": {"agree": 3, "disagree": 0}}, "r²SCAN against r²SCAN+rVV10": {"on_each_member's_sign": {"agree": 3, "disagree": 0}, "on_each_pair's_order": {"agree": 3, "disagree": 0}, "mean_difference": 29.3, "mean_absolute_difference_as_percent_of_the_mean_size": 42.3, "mean_absolute_difference_in_changes_between_members_as_percent_of_their_mean_size": 130.5}, "PBEsol against r²SCAN+rVV10": {"on_each_member's_sign": {"agree": 3, "disagree": 0}, "on_each_pair's_order": {"agree": 3, "disagree": 0}, "mean_difference": 4.77, "mean_absolute_difference_as_percent_of_the_mean_size": 6.9, "mean_absolute_difference_in_changes_between_members_as_percent_of_their_mean_size": 12.5}, "LDA against r²SCAN+rVV10": {"on_each_member's_sign": {"agree": 3, "disagree": 0}, "on_each_pair's_order": {"agree": 3, "disagree": 0}, "mean_difference": -18.2, "mean_absolute_difference_as_percent_of_the_mean_size": 26.4, "mean_absolute_difference_in_changes_between_members_as_percent_of_their_mean_size": 50.5}}}, {"quantity": "the monoclinic phase's static permittivity normal to the film, with its long axis (when stress-free) at about 55° to the film's normal, its twofold axis at about 55° to the film's normal and the normal within its acute angle", "methods_and_checks": ["DFT, for one domain at 0 K, from structures that the learned potential PET-MAD proposed. Each functional has its own relaxations. Against measurements, the static permittivity of stress-free cells in r²SCAN+rVV10 had errors of −31 to +145% (8 values) in HfO2 and its alloys and −11 to +27% (6 values) in ZrO2 and its alloys."], "members": [{"member": "Hf0.5Zr0.5O2", "note": "In every method the monoclinic cell lies 28 to 33% of the way from the pure phase to the tetragonal phase, so its permittivity can be far from an undistorted one's.", "r²SCAN+rVV10": 21.2, "r²SCAN": 21.5, "PBEsol": 21.7, "LDA": 20.8}, {"member": "HfO2", "note": "In every method the monoclinic cell lies 25 to 28% of the way from the pure phase to the tetragonal phase, so its permittivity can be far from an undistorted one's.", "r²SCAN+rVV10": 19.7, "r²SCAN": 20.3, "PBEsol": 20.5, "LDA": 19.4}, {"member": "ZrO2", "note": "In every method the monoclinic cell lies 33 to 42% of the way from the pure phase to the tetragonal phase, so its permittivity can be far from an undistorted one's.", "r²SCAN+rVV10": 22.6, "r²SCAN": 22.5, "PBEsol": 22.9, "LDA": 23.2}], "agreement": {"margin": 0.2, "all methods": {"on_each_member's_sign": {"agree": 3, "disagree": 0}, "on_each_pair's_order": {"agree": 3, "disagree": 0}}, "r²SCAN against r²SCAN+rVV10": {"on_each_member's_sign": {"agree": 3, "disagree": 0}, "on_each_pair's_order": {"agree": 3, "disagree": 0}, "mean_difference": 0.267, "mean_absolute_difference_as_percent_of_the_mean_size": 1.6, "mean_absolute_difference_in_changes_between_members_as_percent_of_their_mean_size": 24.1}, "PBEsol against r²SCAN+rVV10": {"on_each_member's_sign": {"agree": 3, "disagree": 0}, "on_each_pair's_order": {"agree": 3, "disagree": 0}, "mean_difference": 0.533, "mean_absolute_difference_as_percent_of_the_mean_size": 2.5, "mean_absolute_difference_in_changes_between_members_as_percent_of_their_mean_size": 17.2}, "LDA against r²SCAN+rVV10": {"on_each_member's_sign": {"agree": 3, "disagree": 0}, "on_each_pair's_order": {"agree": 3, "disagree": 0}, "mean_difference": -0.0333, "mean_absolute_difference_as_percent_of_the_mean_size": 2.0, "mean_absolute_difference_in_changes_between_members_as_percent_of_their_mean_size": 34.5}}}]}